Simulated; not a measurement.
{"formula": "YRh2B2C", "space_group": "I4/mmm", "property": "phonon spectrum", "method": {"name": "harmonic phonons by finite displacements in r²SCAN", "program": "The DFT code for the forces and phonopy 4.13 for the interpolation, with our own scripts for the force constants and sums", "known_error": "In our tests on crystals that r²SCAN makes metals without moments, the entropy at 298 K was typically 2% from the measured one and at worst 13% too low (13 crystals), the highest optical frequency at Γ, without any longitudinal shift, typically 4% and at worst 14% (14), and the zone's boundary wasn't tested."}, "notes": ["The force constants are from frozen waves at 10 distinct wavevectors, on a superlattice that is at least 10 Å across.", "The electrons are smeared by 0.15 eV, which weakens any anomaly that comes from the Fermi surface.", "The sums over the modes are given whether or not the crystal survives to each temperature, and leave out anharmonicity, thermal expansion and the electrons' part.", "The k-points can move a metal's low modes far: in our tests a denser mesh raised one by half in one metal, and made a large imaginary one real in another.", "An instability that the Fermi surface causes between the calculated wavevectors could be missed, as could a weak one to a uniform strain.", "The Debye temperature is that of a Debye spectrum with the same mean frequency, and can lie far from the usual one, which rests on the sound waves.", "The dispersion's lines are in the reciprocal axes of the conventional cell, and run from Γ up to the wave that doubles the primitive cell. A point with * is interpolated, which is least sure for the lowest branches, and can make a real mode imaginary.", "Wavevectors q are in the reciprocal axes of the conventional cell."], "values": {"has_imaginary_modes": false, "highest_frequency_cm-1": 1278, "optical_frequencies_at_gamma_cm-1": [105, 105, 116, 155, 242, 242, 336, 336, 388, 438, 438, 456, 456, 865, 1270], "frequencies_at_zone_boundary_cm-1": {"q = (0, 0, 1)": [66, 66, 82, 82, 132, 164, 166, 231, 231, 353, 353, 374, 454, 454, 465, 465, 841, 1264], "q = (1/2, 0, 1/2)": [88, 104, 114, 131, 165, 190, 198, 202, 224, 357, 392, 407, 427, 450, 451, 474, 842, 1273], "q = (1/2, 1/2, 0)": [112, 114, 114, 122, 139, 140, 150, 236, 282, 370, 374, 401, 420, 437, 486, 498, 835, 1274]}, "dispersion_cm-1": {"(ζ, 0, 0)": {"ζ = 0": [0, 0, 0, 105, 105, 116, 155, 242, 242, 336, 336, 388, 438, 438, 456, 456, 865, 1270], "ζ = 1/4*": [47, 83, 118, 123, 128, 139, 146, 231, 235, 348, 376, 391, 426, 434, 455, 470, 857, 1272], "ζ = 1/2": [90, 101, 123, 134, 155, 190, 198, 202, 225, 357, 388, 407, 429, 450, 451, 477, 841, 1261], "ζ = 3/4*": [86, 106, 108, 127, 135, 158, 158, 222, 246, 355, 378, 379, 444, 454, 459, 466, 838, 1265], "ζ = 1": [66, 66, 82, 82, 132, 164, 166, 231, 231, 353, 353, 374, 454, 454, 465, 465, 841, 1264]}, "(ζ, ζ, 0)": {"ζ = 0": [0, 0, 0, 105, 105, 116, 155, 242, 242, 336, 336, 388, 438, 438, 456, 456, 865, 1270], "ζ = 1/8*": [29, 41, 96, 108, 120, 134, 149, 232, 242, 344, 357, 390, 427, 438, 448, 472, 861, 1274], "ζ = 1/4": [61, 78, 118, 132, 132, 138, 203, 212, 239, 360, 382, 395, 428, 434, 436, 495, 851, 1278], "ζ = 3/8*": [94, 104, 123, 136, 141, 147, 151, 236, 265, 371, 379, 400, 425, 434, 470, 493, 840, 1277], "ζ = 1/2": [112, 114, 114, 122, 139, 140, 150, 236, 282, 370, 374, 401, 420, 437, 486, 498, 835, 1274]}, "(0, 0, ζ)": {"ζ = 0": [0, 0, 0, 105, 105, 116, 155, 242, 242, 336, 336, 388, 438, 438, 456, 456, 865, 1270], "ζ = 1/4*": [16, 16, 51, 104, 104, 130, 157, 240, 240, 339, 339, 387, 439, 439, 457, 457, 861, 1270], "ζ = 1/2": [35, 35, 93, 99, 99, 152, 160, 236, 236, 346, 346, 382, 444, 444, 461, 461, 851, 1269], "ζ = 3/4*": [54, 54, 91, 91, 122, 162, 164, 233, 233, 351, 351, 377, 450, 450, 464, 464, 844, 1266], "ζ = 1": [66, 66, 82, 82, 132, 164, 166, 231, 231, 353, 353, 374, 454, 454, 465, 465, 841, 1264]}}, "density_of_states": {"bin_width_cm-1": 100, "percent_of_modes": [8, 31, 11, 16, 23, 0, 0, 0, 6, 0, 0, 0, 6]}, "mean_frequency_cm-1": 356, "mean_frequency_by_element_cm-1": {"Y": 118, "Rh": 184, "B": 540, "C": 570}, "debye_temperature_of_the_mean_frequency_K": 683, "widest_gap_cm-1": 396, "branch_groups": [{"branches": 9, "range_cm-1": [0, 284], "kinetic_energy_percent": {"Rh": 62, "Y": 33}}, {"branches": 3, "range_cm-1": [336, 407], "kinetic_energy_percent": {"C": 65, "B": 25}}, {"branches": 4, "range_cm-1": [413, 500], "kinetic_energy_percent": {"B": 90}}, {"branches": 1, "range_cm-1": [834, 865], "kinetic_energy_percent": {"B": 100}}, {"branches": 1, "range_cm-1": [1261, 1278], "kinetic_energy_percent": {"C": 66, "B": 34}}], "zero_point_energy_meV_per_atom": 66.2, "vibrational_free_energy_meV_per_atom": {"50 K": 66, "100 K": 64, "200 K": 53, "298 K": 34, "600 K": -61, "1000 K": -242}, "vibrational_entropy_J_per_K_mol_atoms": {"50 K": 1.7, "100 K": 6.2, "200 K": 15.1, "298 K": 22.2, "600 K": 37.1, "1000 K": 49.1}, "isochoric_heat_capacity_J_per_K_mol_atoms": {"50 K": 3.9, "100 K": 9.4, "200 K": 16.1, "298 K": 19.4, "600 K": 22.9, "1000 K": 24.1}, "isochoric_specific_heat_at_298_K_J_per_g_K": 0.354, "mean_on_site_force_constant_N_per_m": {"Y": 81, "Rh": 247, "B": 224, "C": 331}, "rms_displacement_along_one_axis_at_298_K_Å": {"Y": 0.088, "Rh": 0.065, "B": 0.079, "C": 0.08}, "rms_displacement_along_one_axis_at_0_K_Å": {"Y": 0.042, "Rh": 0.033, "B": 0.059, "C": 0.059}, "rms_displacement_by_axis_at_298_K_Å": {"Y": {"c": 0.094, "perpendicular to c": 0.085}, "Rh": {"c": 0.074, "perpendicular to c": 0.061}, "B": {"c": 0.074, "perpendicular to c": 0.082}, "C": {"c": 0.069, "perpendicular to c": 0.084}}}, "structure": {"cell": {"a": 3.766, "c": 10.359}, "sites": [["Y", "2a", 0, 0, 0], ["Rh", "4d", 0, 0.5, 0.25], ["B", "4e", 0, 0, 0.3557], ["C", "2b", 0, 0, 0.5]], "relaxed_in": "r²SCAN", "starting_structure": "a calculated one from the Materials Project"}, "ground_state": {"method": "r²SCAN", "program": "dft", "energy_above_hull_meV_per_atom": 0, "magnetic_order": "none"}, "notes_on_the_results": {"notes": ["The zone's boundary is listed only where a wave doubles the cell. The softest mode there has 94% of its kinetic energy on Rh, and moves the atoms mostly perpendicular to c. Rh moves furthest."]}, "run_times": {"this_property": ["r²SCAN single point (6 atoms, 2,048 k-points): 17 s on 4 vCPUs (AMD EPYC).", "r²SCAN single point, 41 runs: from 21 s (6 atoms, 2,048 k-points) to 1.7 min (24 atoms, 512 k-points) on 16 vCPUs (AMD EPYC), summing to 41 min.", "phonopy, phonon spectrum and thermal properties from given force constants (6 atoms): 2 s on 4 vCPUs (AMD EPYC).", "phonopy, phonon density of states from given force constants (6 atoms): 2 s on 4 vCPUs (AMD EPYC).", "phonopy, phonon dispersion from given force constants (6 atoms): 2 s on 4 vCPUs (AMD EPYC).", "Together these used 11 vCPU-hours."]}}